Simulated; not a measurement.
{"formula": "PdS2O7", "space_group": "P2_1/c", "property": "effective masses", "method": {"name": "r²SCAN without spin–orbit coupling or phonons, as the bare bands' conductivity masses, averaged over each edge's carriers at 300 K", "program": "The DFT code and BoltzTraP2 26.3.1"}, "notes": ["A carrier's mass is the harmonic mean over directions.", "The distance to the next band is the least at one k-point, among the states within 0.1 eV of the edge.", "A density-of-states mass gives the effective density of states at 300 K, and can lie under the conductivity mass where a band isn't parabolic.", "Values are capped at 50 mₑ. A heavier mass is only rough, and the interpolation's noise can make it far too light.", "Coordinates of k are in the reciprocal axes of the conventional cell.", "The remaining notes are on the crystal's structure and ground state.", "A crystal with this formula and space group has been made, but this one began from another, predicted structure, and needn't have the same arrangement of atoms.", "In our tests on compounds of Rh, Ir, Pd, Pt or Au with oxygen or a halogen, the gap in r²SCAN was typically 30 to 50% narrower than HSE06's, which may itself be too wide."], "caution": "Some of these results are doubtful; see the notes after them.", "values": {"electron_mass_mₑ": 29, "electron_masses_by_direction_mₑ": {"at 3° from c": 13, "along b": 48, "at 3° from the normal to the bc plane": "over 50"}, "electron_density_of_states_mass_mₑ": 25, "effective_density_of_conduction_states_at_300_K_per_cm3": 3.2e+21, "conduction_bottom_at": "near k = (0.39, 0.01, −0.38)", "distance_to_the_next_conduction_band_eV": 0.0, "hole_mass_mₑ": 6.6, "hole_masses_by_direction_mₑ": {"at 14° from the normal to the bc plane": 5.0, "along b": 6.5, "at 14° from c": 9.7}, "hole_density_of_states_mass_mₑ": 5.9, "effective_density_of_valence_states_at_300_K_per_cm3": 3.6e+20, "valence_top_at": "zone-boundary point k = (0.5, 0, 0)", "distance_to_the_next_valence_band_eV": 0.0}, "structure": {"cell": {"a": 5.38, "b": 13.211, "c": 8.925, "beta": 123.01}, "sites": [["Pd", "4e", 0.1739, 0.1425, 0.327], ["S", "4e", 0.1755, 0.6906, 0.5845], ["S", "4e", 0.4262, 0.0311, 0.7017], ["O", "4e", 0.1124, 0.1753, 0.0845], ["O", "4e", 0.1422, 0.7448, 0.2058], ["O", "4e", 0.235, 0.1072, 0.5645], ["O", "4e", 0.2401, 0.5788, 0.6826], ["O", "4e", 0.3242, 0.0096, 0.8149], ["O", "4e", 0.4212, 0.7119, 0.5709], ["O", "4e", 0.4748, 0.5564, 0.1195]], "relaxed_in": "r²SCAN", "starting_structure": "a calculated one from the Open Quantum Materials Database"}, "ground_state": {"method": "r²SCAN", "program": "dft", "energy_above_hull_meV_per_atom": 39, "magnetic_order": "none"}, "notes_on_the_results": {"notes": ["Electrons, whose edge lies at a point near k = (0.39, 0.01, −0.38): 13.3 mₑ at 3° from c, 48.2 along b and 140 at 3° from the normal to the bc plane, with a harmonic mean of 29.0. Their density-of-states mass, with all bands and valleys, is 25.1 mₑ. At the edge's own wavevector, the next band lies 0.03 eV higher. Among the states within 0.1 eV of the edge, that vertical distance falls to zero.", "The gap of these bands, 1.23 eV, is well under HSE06's with spin–orbit coupling, 2.99, so their edges may be other states than the real ones, or have other shapes.", "The remaining notes are on the crystal's structure and ground state.", "The crystal lies 39 meV per atom above another structure of this formula, one from the Materials Project in space group P2_1/c too but with its atoms arranged differently."], "on_the_method": {"known_error": "We have no test on bands as narrow as its electrons' and holes', whose masses depend strongly on the functional, and whose real carriers often hop as small polarons."}}, "run_times": {"this_property": ["r²SCAN single point with band energies, 6 runs (40 atoms, 24 k-points): from 12 s (bands at 2 k-points) to 3.9 min (bands at 320 k-points) on 16 vCPUs (Intel Xeon), summing to 11 min.", "BoltzTraP2, band interpolation and Boltzmann transport (40 atoms, 8 bands, 289 irreducible k-points): 4 s on 4 vCPUs (AMD EPYC).", "Together these used 3.0 vCPU-hours."]}}